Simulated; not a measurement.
{"formula": "Pr2SiO4(CN2)", "space_group": "P-1", "property": "lattice thermal conductivity", "of": {"temperature_K": 300}, "method": {"name": "the phonons' Boltzmann equation with three-phonon, four-phonon and isotope scattering, and wave-like tunnelling between branches, on forces from r²SCAN", "program": "Our DFT code, phono3py 4.13 and FourPhonon 1.3, with our own scripts for the force constants", "known_error": "In our test of r²SCAN near 300 K on 44 crystals that are bonded in three dimensions, it lay typically 13% above single crystals' measured values and 50% above polycrystals', and one in ten was off by a factor of 2."}, "notes": ["The crystal is taken as perfectly ordered, and any mixing of its elements on one kind of site, as in a solid solution, would usually lower the conductivity, and greatly if their masses differ widely.", "The conductivity is a mean over directions, for the perfect lattice as it is at 0 K, whether or not that survives to this temperature.", "The force constants were fitted to the forces in 142 randomly displaced supercells, with Born charges found by perturbation theory in our DFT code with r²SCAN.", "The strongest bonds set the cubic forces' share, which says little of a loosely held atom.", "The carriers' medians are weighted by the heat that each mode carries, and that of the free path needn't be the product of the other two. These medians follow whichever modes still carry the heat, so more scattering can raise them.", "Branches are counted from the lowest at each wavevector.", "The phonons' mesh has 343 wavevectors, and a listed mode's share of the heat is that of all its equivalent wavevectors together. The modes nearest Γ also stand for the longer waves that the mesh misses, so their shares, and those of the lowest frequencies, depend on the mesh. The four-phonon rates are sampled at random, so the lifetime and share of a mode that is scattered mostly that way can be far off.", "Tunnelling between branches is in the conductivity, and is left out of the shares of the heat and of the medians.", "The 4f levels of Pr, which scatter phonons and hold heat in a real crystal, are left out.", "An element's sites are numbered in the order in which the structure lists them.", "Wavevectors q are in the reciprocal axes of the conventional cell.", "Our tests of these vibrations against measurement had no crystal with a partly filled 4f shell in the core.", "The remaining notes are on the crystal's structure and ground state.", "Pr is calculated as trivalent, with its 4f electrons held in the core, so their moment and levels are left out. Its PAW file is pslibrary's, regenerated with an added f projector that was set by agreement with VASP.", "Pr's filled 4f level can really lie above the anions' bands, and narrow the gap greatly.", "The gap in r²SCAN is usually too narrow, unless a real 4f level lies inside it."], "values": {"conductivity_W_per_m_K": 2.4, "conductivity_by_axis_W_per_m_K": {"a": 2.7, "b": 2.7, "c": 2.2}, "principal_conductivities_W_per_m_K": [1.7, 2.6, 3.1], "isotopically_pure_conductivity_W_per_m_K": 2.5, "conductivity_in_100_nm_grains_W_per_m_K": 2.0, "conductivity_by_axis_within_one_100_nm_grain_W_per_m_K": {"a": 2.2, "b": 2.2, "c": 1.8}, "frequency_below_which_heat_is_carried_in_100_nm_grains_cm-1": {"50%": 66, "90%": 270}, "percent_of_heat_by_the_lowest_three_branches_in_100_nm_grains": 62, "lattice_thermal_diffusivity_mm2_per_s": 1.2, "isochoric_heat_capacity_MJ_per_m3_K": 2.11, "heat_carriers": {"median_free_path_nm": 16, "median_speed_km_per_s": 2.8, "median_lifetime_ps": 5.3, "percent_of_heat_capacity_that_carries_half_the_heat": 0.82}, "frequency_below_which_heat_is_carried_cm-1": {"50%": 54, "90%": 214}, "percent_of_heat_by_frequency_cm-1": {"0 to 50": 43, "50 to 100": 32, "100 to 150": 10, "150 to 200": 4, "200 to 250": 2, "250 to 300": 2, "300 to 350": 2, "over 350": 5}, "percent_of_heat_by_branch": {"1": 23, "2": 30, "3": 17, "4": 5, "5": 3, "6": 1, "7 to 60": 22}, "modes_that_carry_the_most_heat": [{"branch": 2, "at": "q = (0, 1/7, 0)", "equivalent_wavevectors": 2, "frequency_cm-1": 24, "speed_km_per_s": 3.1, "lifetime_ps": 42, "percent_of_heat": 3.1}, {"branch": 1, "at": "q = (1/7, 0, 1/7)", "equivalent_wavevectors": 2, "frequency_cm-1": 26, "speed_km_per_s": 3.0, "lifetime_ps": 42, "percent_of_heat": 3.0}, {"branch": 3, "at": "q = (0, 1/7, 0)", "equivalent_wavevectors": 2, "frequency_cm-1": 47, "speed_km_per_s": 6.3, "lifetime_ps": 9.0, "percent_of_heat": 2.8}, {"branch": 3, "at": "q = (1/7, 0, 0)", "equivalent_wavevectors": 2, "frequency_cm-1": 50, "speed_km_per_s": 6.1, "lifetime_ps": 8.1, "percent_of_heat": 2.4}, {"branch": 2, "at": "q = (0, 0, 1/7)", "equivalent_wavevectors": 2, "frequency_cm-1": 21, "speed_km_per_s": 2.9, "lifetime_ps": 34, "percent_of_heat": 2.2}, {"branch": 2, "at": "q = (1/7, 0, 0)", "equivalent_wavevectors": 2, "frequency_cm-1": 26, "speed_km_per_s": 3.3, "lifetime_ps": 22, "percent_of_heat": 1.9}, {"branch": 1, "at": "q = (1/7, 0, 0)", "equivalent_wavevectors": 2, "frequency_cm-1": 20, "speed_km_per_s": 2.6, "lifetime_ps": 35, "percent_of_heat": 1.9}, {"branch": 3, "at": "q = (0, 0, 1/7)", "equivalent_wavevectors": 2, "frequency_cm-1": 44, "speed_km_per_s": 5.2, "lifetime_ps": 9.1, "percent_of_heat": 1.9}], "heat_capacity_weighted_anharmonic_linewidth_percent_of_frequency": 3.3, "cubic_forces_at_classical_thermal_displacements_percent_of_harmonic": 15, "four_phonon_percent_of_heat_carrying_phonons_scattering": 26, "tunnelling_percent_of_conductivity": 17}, "structure": {"cell": {"a": 6.485, "b": 6.746, "c": 6.784, "alpha": 86.23, "beta": 72.9, "gamma": 74.18}, "sites": [["Pr", "2i", 0.0455, 0.1786, 0.2149], ["Pr", "2i", 0.4362, 0.2637, 0.6696], ["Si", "2i", 0.457, 0.7988, 0.8126], ["C", "2i", 0.0637, 0.6786, 0.3052], ["O", "2i", 0.2252, 0.9836, 0.8852], ["O", "2i", 0.3632, 0.1111, 0.372], ["O", "2i", 0.3866, 0.6333, 0.697], ["O", "2i", 0.4116, 0.2728, 0.0182], ["N", "2i", 0.0217, 0.4334, 0.76], ["N", "2i", 0.1407, 0.7979, 0.3735]], "relaxed_in": "r²SCAN", "starting_structure": "a calculated one from the Materials Project"}, "ground_state": {"method": "r²SCAN", "program": "our DFT code", "energy_above_hull_meV_per_atom": 0, "magnetic_order_without_4f_moments": "none"}, "notes_on_the_results": {"notes": ["The direction of the lowest principal value lies 34° from the normal to a and b.", "The conductivity would be 38% higher without four-phonon scattering, and unchanged in the relaxation-time approximation.", "Our own correction for the longest sound waves, which phono3py's mesh samples poorly, gives 13% of the conductivity.", "The grains' walls are taken to scatter every phonon. The conductivity in grains includes 0.42 W/(m K) of tunnelling, which was calculated again with the walls' scattering added to the modes' widths. The values by axis within one grain include tunnelling.", "Tunnelling isn't calculated again for the mean values without four-phonon scattering and with one isotope of each element, but is held at 0.42 W/(m K).", "By the fitted force constants, the lowest optical mode at Γ is 63 cm⁻¹, with 80% of its kinetic energy on Pr (58% on Pr1 and 22% on Pr2); and the lowest mode of the waves that double the cell, at q = (0, 0, 1/2), is 24 cm⁻¹, with 71% of its kinetic energy on Pr (52% on Pr1 and 19% on Pr2) and 14% on N (11% on N1). Under 40 cm⁻¹ the fit can be off by tens of cm⁻¹, and can hide a weak instability. A mode can be low because its atoms are heavy, so these shares needn't show which atom is held most loosely.", "A separate calculation of its harmonic spectrum, by frozen waves, found no imaginary mode at its own wavevectors."]}, "run_times": {"this_property": ["Drawing of randomly displaced supercells: 3 s on 4 vCPUs (AMD EPYC).", "Our DFT code, r²SCAN single point, 120 runs: from 7 s (100 atoms, 2 k-points) to 27 s (100 atoms, 2×2×2 k-mesh) on 16 vCPUs, summing to 26 min.", "Our DFT code, r²SCAN single point, 26 runs: from 17 s to 26 s (both of those: 60 atoms, 4 k-points) on 4 vCPUs (AMD EPYC), summing to 9.7 min.", "Our DFT code, r²SCAN DFPT permittivity and Born charges with their ground state (20 atoms, 36 k-points, 4×4×4 k-mesh for the field's response in a reduced basis): 1.8 min on 16 vCPUs (AMD EPYC).", "phono3py and FourPhonon, phonon Boltzmann transport with three-phonon scattering and randomly sampled four-phonon processes, after a fit of force constants to given forces (20 atoms, 343 three-phonon q-points): 19 min on 16 vCPUs (AMD EPYC).", "Together these used 13 vCPU-hours."]}}